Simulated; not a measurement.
{"formula": "C22H24CdCl2N8O2S2", "space_group": "P-1", "property": "band gap", "method": {"name": "HSE06, without phonons or spin–orbit coupling, but for the values that name the coupling", "program": "dft", "known_error": "In our tests on crystals of molecules or rare-gas atoms, HSE06's gap was 2 to 4.6 eV narrower than our G₀W₀'s and 3.8 narrower than one measured band gap, though 0.3 above one edge of absorption."}, "notes": ["Coordinates of k are in the reciprocal axes of the conventional cell."], "values": {"band_gap_eV": 4.18, "gap_type": "indirect, but nearly direct", "valence_top_at": "zone-boundary point k = (0, 0, 0.5)", "conduction_bottom_at": "zone-boundary point k = (0, 0.5, −0.5)", "least_direct_gap_eV": 4.2, "least_direct_gap_at": "zone-boundary point k = (0, 0.5, −0.5)", "band_gap_with_spin_orbit_eV": 4.18}, "structure": {"cell": {"a": 6.568, "b": 8.449, "c": 11.96, "alpha": 95.01, "beta": 103.93, "gamma": 104.35}, "sites": [["Cd", "1a", 0, 0, 0], ["C", "2i", 0.0199, 0.5717, 0.3101], ["C", "2i", 0.0404, 0.6007, 0.668], ["C", "2i", 0.0809, 0.8229, 0.2276], ["C", "2i", 0.2085, 1.0056, 0.3867], ["C", "2i", 0.2819, 0.9896, 0.5988], ["C", "2i", 0.2854, 0.0834, 0.508], ["C", "2i", 0.3554, 0.0668, 0.7141], ["C", "2i", 0.3646, 0.2559, 0.5348], ["C", "2i", 0.3777, 0.3505, 0.1046], ["C", "2i", 0.433, 0.2384, 0.7402], ["C", "2i", 0.437, 0.3322, 0.6501], ["O", "2i", 0.3145, 0.2149, 0.0113], ["N", "2i", 0.099, 0.697, 0.3938], ["N", "2i", 0.1171, 0.9698, 0.1953], ["N", "2i", 0.1341, 0.8386, 0.3459], ["N", "2i", 0.1974, 0.084, 0.2953], ["H", "2i", -0.0069, 0.3984, 0.4256], ["H", "2i", 0.0483, 0.3245, 0.2947], ["H", "2i", 0.2137, 0.6595, 0.7097], ["H", "2i", 0.2223, 0.8565, 0.5782], ["H", "2i", 0.2487, 0.4125, 0.0914], ["H", "2i", 0.3515, -0.0068, 0.784], ["H", "2i", 0.3697, 0.3283, 0.4646], ["H", "2i", 0.4445, 0.1771, 1.0122], ["H", "2i", 0.3951, 0.306, 0.1887], ["H", "2i", 0.5309, 0.4368, 0.1029], ["H", "2i", 0.4915, 0.2973, 0.8305], ["H", "2i", 0.5013, 0.5341, 0.33], ["S", "2i", 0.0142, 0.3823, 0.8331], ["Cl", "2i", 0.2074, 0.7905, 0.9556]], "relaxed_in": "r²SCAN+rVV10", "starting_structure": "a measured one from the Crystallography Open Database"}, "ground_state": {"method": "r²SCAN+rVV10", "program": "dft", "energy_above_hull_meV_per_atom": 272, "band_gap_eV": 3.43, "magnetic_order": "none"}, "notes_on_the_results": {"notes": ["Spin–orbit coupling doesn't change the gap in r²SCAN on this structure, and so is taken not to change HSE06's.", "The remaining notes are on the crystal's structure and ground state.", "Its volume ends 6% smaller than in the measured structure from which it began. The calculation leaves out thermal and zero-point expansion."]}, "run_times": {"this_property": ["HSE06 single point with band energies (61 atoms, 12 k-points, bands at 7 k-points): 40 s on 32 vCPUs (Intel Xeon).", "r²SCAN single point, 2 runs (61 atoms): 9 s (18 k-points) and 19 s (72 k-points) on 16 vCPUs (AMD EPYC).", "r²SCAN single point with band energies, 2 runs (61 atoms, 18 k-points): 21 s (bands at 83 k-points) and 31 s (bands at 110 k-points) on 16 vCPUs (AMD EPYC).", "r²SCAN+SOC single point with band energies (61 atoms, 18 k-points, with a search for the band edges over many further k-points): 24 s on 16 vCPUs (AMD EPYC).", "Together these used 49 vCPU-minutes.", "Of these, the runs added for a study of the band edges with spin–orbit coupling (methods run: r²SCAN, r²SCAN+SOC) used 28 vCPU-minutes.", "A calculation may also rest on runs that weren't added for it."]}}